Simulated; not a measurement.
{"formula": "Ca6Se5S", "space_group": "C2/m", "property": "phonon spectrum", "method": {"name": "harmonic phonons by finite displacements in r²SCAN+rVV10", "program": "The DFT code for the forces and phonopy 4.13 for the interpolation, with our own scripts for the force constants and sums", "known_error": "In our tests of r²SCAN on insulators without moments, the highest optical frequency at Γ, without any longitudinal shift, was typically 1.3% from the measured one (91 crystals) and the entropy at 298 K 1.2% (62), with nine in ten within about 6 and 4%, but one soft polar mode was 30% too low."}, "notes": ["The force constants are from frozen waves at 6 distinct wavevectors, on a superlattice that is at least 14 Å across.", "The LO–TO splitting is from Born charges and ε∞ found by perturbation theory with r²SCAN.", "The optical frequencies at Γ are without the shift of the longitudinal modes.", "The sums over the modes are given whether or not the crystal survives to each temperature, and leave out anharmonicity and thermal expansion.", "An instability between the calculated wavevectors could be missed, as could a weak one to a uniform strain.", "The Debye temperature is that of a Debye spectrum with the same mean frequency, and can lie far from the usual one, which rests on the sound waves.", "The dispersion's lines are in the reciprocal axes of the conventional cell, and run from Γ up to the wave that doubles the primitive cell. A point with * is interpolated, which is least sure for the lowest branches, and can make a real mode imaginary. At ζ = 0 the longitudinal modes have their shift for that direction.", "Wavevectors q are in the reciprocal axes of the conventional cell. After ≡ comes the shortest equivalent one.", "The remaining notes are on the crystal's structure and ground state.", "The gap in r²SCAN+rVV10 is typically 20 to 30% too narrow, by our tests."], "structure": {"cell": {"a": 7.19, "b": 12.452, "c": 7.188, "beta": 109.48}, "sites": [["Ca", "4i", 0.2551, 0, 0.7468], ["Ca", "8j", 0.246, 0.3364, 0.7471], ["Se", "2a", 0, 0, 0], ["Se", "4g", 0, 0.3324, 0], ["Se", "4h", 0, 0.1667, 0.5], ["S", "2d", 0, 0.5, 0.5]], "relaxed_in": "r²SCAN+rVV10", "starting_structure": "a calculated one from the Alexandria database"}, "values": {"has_imaginary_modes": false, "highest_frequency_cm-1": 288, "optical_frequencies_at_gamma_cm-1": [114, 116, 117, 118, 119, 121, 123, 132, 134, 139, 144, 149, 155, 156, 160, 167, 172, 172, 178, 181, 188, 197, 198, 202, 208, 211, 214, 218, 218, 219, 219, 220, 264], "highest_longitudinal_frequency_at_gamma_cm-1": 288, "frequencies_at_zone_boundary_cm-1": {"q = (1, 0, 0) ≡ (0, 1, 0)": [71, 74, 88, 89, 93, 99, 116, 119, 120, 122, 125, 126, 133, 134, 144, 154, 156, 156, 161, 171, 173, 178, 187, 189, 197, 200, 201, 202, 209, 218, 218, 218, 219, 253, 264, 276], "q = (1/2, 1/2, 0)": [74, 78, 89, 94, 103, 106, 107, 115, 124, 128, 129, 130, 135, 136, 138, 147, 152, 162, 165, 174, 185, 186, 188, 190, 194, 197, 201, 201, 212, 214, 217, 224, 227, 231, 251, 271], "q = (0, 0, 1/2)": [79, 79, 84, 84, 113, 114, 115, 116, 118, 118, 119, 124, 127, 146, 147, 150, 159, 163, 165, 167, 182, 183, 185, 185, 195, 201, 204, 206, 211, 215, 218, 219, 219, 219, 270, 287], "q = (1/2, 1/2, 1/2)": [79, 84, 88, 89, 90, 95, 97, 103, 118, 123, 129, 132, 141, 142, 145, 154, 157, 158, 161, 172, 177, 178, 187, 190, 193, 201, 202, 203, 207, 211, 218, 219, 234, 242, 260, 264], "q = (1, 0, 1/2) ≡ (0, 1, 1/2)": [85, 86, 89, 92, 99, 102, 103, 103, 114, 114, 124, 133, 135, 149, 149, 152, 162, 166, 167, 170, 183, 183, 190, 190, 191, 196, 200, 203, 204, 213, 223, 231, 232, 232, 245, 248]}, "dispersion_cm-1": {"(ζ, 0, 0)": {"ζ = 0": [0, 0, 0, 114, 116, 117, 118, 119, 121, 123, 132, 134, 139, 144, 149, 155, 156, 164, 167, 172, 172, 177, 183, 188, 197, 201, 208, 211, 212, 214, 218, 218, 219, 220, 264, 288], "ζ = 1/2*": [80, 81, 87, 89, 103, 105, 107, 113, 117, 121, 125, 125, 131, 144, 147, 154, 160, 164, 167, 169, 182, 184, 185, 191, 192, 199, 202, 205, 211, 212, 218, 219, 228, 235, 242, 278], "ζ = 1": [71, 74, 88, 89, 93, 99, 116, 119, 120, 122, 125, 126, 133, 134, 144, 154, 156, 156, 161, 171, 173, 178, 187, 189, 197, 200, 201, 202, 209, 218, 218, 218, 219, 253, 264, 276]}, "(0, ζ, 0)": {"ζ = 0": [0, 0, 0, 114, 116, 117, 118, 119, 121, 123, 132, 134, 139, 144, 149, 155, 156, 160, 172, 172, 172, 177, 181, 197, 197, 198, 202, 208, 214, 218, 218, 218, 219, 220, 264, 288], "ζ = 1/2*": [39, 51, 68, 99, 100, 111, 115, 117, 123, 126, 126, 131, 138, 141, 144, 156, 157, 158, 165, 166, 178, 179, 187, 190, 191, 201, 203, 205, 208, 209, 218, 219, 235, 247, 251, 284], "ζ = 1": [71, 74, 88, 89, 93, 99, 116, 119, 120, 122, 125, 126, 133, 134, 144, 154, 156, 156, 161, 171, 173, 178, 187, 189, 197, 200, 201, 202, 209, 218, 218, 218, 219, 253, 264, 276]}, "(0, 0, ζ)": {"ζ = 0": [0, 0, 0, 114, 116, 117, 118, 119, 121, 123, 132, 134, 140, 144, 149, 155, 156, 160, 167, 172, 174, 177, 185, 188, 197, 200, 208, 211, 212, 214, 218, 218, 219, 220, 264, 288], "ζ = 1/4*": [42, 43, 62, 111, 112, 115, 117, 117, 118, 118, 126, 128, 135, 146, 147, 158, 160, 161, 167, 169, 179, 180, 183, 186, 198, 200, 203, 207, 214, 215, 216, 218, 220, 220, 267, 288], "ζ = 1/2": [79, 79, 84, 84, 113, 114, 115, 116, 118, 118, 119, 124, 127, 146, 147, 150, 159, 163, 165, 167, 182, 183, 185, 185, 195, 201, 204, 206, 211, 215, 218, 219, 219, 219, 270, 287]}}, "density_of_states": {"bin_width_cm-1": 20, "percent_of_modes": [0, 0, 1, 3, 8, 12, 13, 11, 10, 14, 16, 5, 4, 3, 1]}, "mean_frequency_cm-1": 163, "mean_frequency_by_element_cm-1": {"Ca": 181, "Se": 133, "S": 203}, "debye_temperature_of_the_mean_frequency_K": 312, "widest_gap_cm-1": 0, "zero_point_energy_meV_per_atom": 30.2, "vibrational_free_energy_meV_per_atom": {"50 K": 30, "100 K": 27, "200 K": 8, "298 K": -21, "600 K": -154, "1000 K": -391}, "vibrational_entropy_J_per_K_mol_atoms": {"50 K": 2.7, "100 K": 10.5, "200 K": 24.0, "298 K": 33.2, "600 K": 50.1, "1000 K": 62.8}, "isochoric_heat_capacity_J_per_K_mol_atoms": {"50 K": 6.6, "100 K": 16.1, "200 K": 22.1, "298 K": 23.6, "600 K": 24.6, "1000 K": 24.8}, "isochoric_specific_heat_at_298_K_J_per_g_K": 0.424, "mean_on_site_force_constant_N_per_m": {"Ca": 83, "Se": 90, "S": 82}, "rms_displacement_along_one_axis_at_298_K_Å": {"Ca": 0.094, "Se": 0.088, "S": 0.091}, "rms_displacement_along_one_axis_at_0_K_Å": {"Ca": 0.051, "Se": 0.042, "S": 0.053}, "rms_displacement_by_axis_at_298_K_Å": {"Ca": {"a": 0.094, "b": 0.094, "c": 0.094}, "Se": {"a": 0.088, "b": 0.088, "c": 0.088}, "S": {"a": 0.091, "b": 0.091, "c": 0.091}}}, "ground_state": {"method": "r²SCAN+rVV10", "program": "dft", "energy_above_hull_meV_per_atom": 5, "magnetic_order": "none"}, "notes_on_the_results": {"notes": ["The zone's boundary is listed only where a wave doubles the cell. The softest mode there has 70% of its kinetic energy on Se and 30% on Ca.", "The spectrum has no gap wider than 6 cm⁻¹."]}, "run_times": {"this_property": ["r²SCAN+rVV10 single point (12 atoms, 4×4×4 k-mesh): 16 s on 4 vCPUs (AMD EPYC).", "r²SCAN+rVV10 single point, 98 runs: from 8 s (12 atoms, 4×4×4 k-mesh) to 35 s (24 atoms, 32 k-points) on 16 vCPUs, summing to 28 min.", "r²SCAN DFPT permittivity and Born charges with their ground state (12 atoms, 36 k-points, further k-points of its own for the field's response): 36 s on 16 vCPUs (AMD EPYC).", "phonopy, phonon spectrum and thermal properties from given force constants (12 atoms): 3 s on 4 vCPUs (AMD EPYC).", "phonopy, phonon density of states from given force constants (12 atoms): 2 s on 4 vCPUs (AMD EPYC).", "phonopy, phonon dispersion from given force constants (12 atoms): 2 s on 4 vCPUs (AMD EPYC).", "Together these used 7.6 vCPU-hours."]}}